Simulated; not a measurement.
{"formula": "ScTiIr", "space_group": "P-62m", "property": "orbital make-up of the electronic states", "method": {"name": "r²SCAN, with Löwdin's projections of the states", "program": "our DFT code", "known_error": "In our tests on 61 crystals, our DFT code and VASP agreed within 0.05 eV on a centre and 1 point on a share nine times in ten, but another choice of orbitals often changes a share by 10 to 60% of itself, and typically moves a centre by 0.1 eV, or by 0.3 for an early metal's d and 0.7 for a metal's p."}, "notes": ["Our DFT code projects the states on free atoms' orbitals, made orthogonal by Löwdin's method, and our own script averages over energy, so counts and shares are approximate.", "A shell's centre is the mean energy of the middle 80% of its filled states, over all its element's atoms, and its marks are the means around their 10% and 90% points. Its count includes its share of the bonds, so a formally empty shell has one too.", "Energies are from the Fermi level, and states are counted down to −12 eV, or −17 for Sc 3d and Ti 3d. A shell may have gaps between its marks, so its centre is a mean and needn't be a level. Weight in a distant band can pull a mark far out, and the centre too.", "Densities of states are of both spins, and are converged to about 5%, except beside narrow peaks and in dips. Those at the Fermi level are averaged over about 0.1 eV, so beside a steep edge they take in its tail.", "The rest of the states lies in shells that aren't named, such as most elements' outer s, or in no orbital, as between the atoms. Most metals' empty p shells aren't projected on, so their neighbours' counts and shares take in part of that weight.", "The d shell of Sc is wide enough to take in part of the neighbours' states, so its weight in the filled states and at the Fermi level can be too high.", "These states are calculated without spin–orbit coupling, which would split Ir 5d."], "caution": "The crystal's structure or ground state is in some doubt; see the notes after the results.", "structure": {"cell": {"a": 6.556, "c": 4.37}, "sites": [["Sc", "3f", 0.4233, 0, 0], ["Ti", "3g", 0.7483, 0, 0.5], ["Ir", "1a", 0, 0, 0], ["Ir", "2d", "1/3", "2/3", 0.5]], "relaxed_in": "r²SCAN", "starting_structure": "a calculated one from the Alexandria database"}, "values": {"filled_shells": {"Sc 3d": {"electrons_per_atom": 1.8, "centre_eV": -2.09, "lower_mark_eV": -4.1, "upper_mark_eV": -0.2}, "Ti 3d": {"electrons_per_atom": 2.9, "centre_eV": -1.96, "lower_mark_eV": -4.0, "upper_mark_eV": -0.2}, "Ir 5d": {"electrons_per_atom": 8.0, "centre_eV": -3.12, "lower_mark_eV": -4.0, "upper_mark_eV": -2.2}}, "states_at_the_fermi_level_per_eV_per_atom": 1.23, "mean_states_per_eV_per_atom_in_ranges_from_the_fermi_level": {"−1.5 to 0 eV": 0.71, "−0.3 to 0 eV": 1.19, "0 to 0.3 eV": 0.95, "0 to 1.5 eV": 1.11}, "shares_at_the_fermi_level_percent": {"Ti 3d": 43, "Sc 3d": 29, "Ir 5d": 7, "the rest": 21}, "states_at_the_fermi_level_per_eV_per_atom_of_its_element": {"Sc 3d": 1.08, "Ti 3d": 1.58, "Ir 5d": 0.27}}, "ground_state": {"method": "r²SCAN", "program": "our DFT code", "energy_above_hull_meV_per_atom": 49, "magnetic_order": "none"}, "notes_on_the_results": {"notes": ["Within 1.5 eV of the Fermi level the density of states, per eV and atom and averaged over about 0.1 eV, is highest (1.94) at +1.35 eV. Within 1.5 eV of the Fermi level it is lowest (0.23) at −0.80 eV.", "The remaining notes are on the crystal's structure and ground state.", "The crystal lies 49 meV per atom above another structure of this formula, one built by analogy with a form of ScIrGe, in space group Pnma."]}, "run_times": {"this_property": ["Our DFT code, r²SCAN single point with density of states (9 atoms, 288 k-points, 2,160-point k-mesh for the density of states): 34 s on 16 vCPUs (Intel Xeon)."]}}